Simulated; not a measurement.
{"formula": "PtAu5", "space_group": "Cmmm", "property": "plasma frequency and Fermi velocity", "method": {"name": "r²SCAN", "program": "The DFT code and BoltzTraP2 26.3.1", "known_error": "In our tests on 28 metals, its plasma frequencies missed the measured ones by 13% in the median and were mostly too high, most of all in the magnets Fe and FeSn, at 1.7 and 2.6 times the measured."}, "notes": ["BoltzTraP2 interpolated the bands from 342 irreducible k-points. The sums over the Fermi surface are at 300 K, without spin–orbit coupling. The plasma frequency is Drude's, unscreened. All electrons are taken to have one mean free path λ, which isn't calculated. Correlations that make electrons heavier are left out."], "values": {"plasma_frequency_eV": 6.79, "rms_fermi_velocity_1e5_m_per_s": 10.3, "resistivity_times_mean_free_path_1e-16_ohm_m2": 11.7, "lowest_plasma_frequency_eV": 6.53, "highest_plasma_frequency_eV": 7.0, "resistivity_times_mean_free_path_along_best_axis_1e-16_ohm_m2": 10.7, "resistivity_times_mean_free_path_along_worst_axis_1e-16_ohm_m2": 12.7}, "structure": {"cell": {"a": 4.166, "b": 12.036, "c": 4.094}, "sites": [["Pt", "2a", 0, 0, 0], ["Au", "2c", 0.5, 0, 0.5], ["Au", "4i", 0, 0.3342, 0], ["Au", "4j", 0, 0.1645, 0.5]], "relaxed_in": "r²SCAN", "starting_structure": "a calculated one from the Alexandria database"}, "ground_state": {"method": "r²SCAN", "program": "dft", "energy_above_hull_meV_per_atom": 13, "magnetic_order": "none"}, "notes_on_the_results": {"notes": ["The plasma frequency is 7.00 eV along b, 6.85 along c and 6.53 along a, with a root mean square of 6.79. On their own k-mesh, these sums have 0.28 states per eV and atom at the Fermi level.", "The resistivity times λ is 10.7 × 10⁻¹⁶ Ω m² along b, 11.9 along c and 12.7 along a, with a harmonic mean of 11.7."]}, "run_times": {"this_property": ["r²SCAN single point with band energies (6 atoms, 480 k-points, bands at 132 k-points): 19 s on 4 vCPUs (AMD EPYC).", "r²SCAN single point with band energies, 2 runs (6 atoms, 480 k-points): 8 s (bands at 342 k-points) and 11 s (bands at 320 k-points) on 16 vCPUs (AMD EPYC).", "BoltzTraP2, band interpolation and Boltzmann transport, 2 runs (6 atoms, 5 bands): 10 s (132 irreducible k-points) and 11 s (342 irreducible k-points) on 4 vCPUs (AMD EPYC).", "Together these used 7.7 vCPU-minutes."]}}